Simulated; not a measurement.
{"formula": "Ba2HfTiN4", "space_group": "P4mm", "property": "electronic permittivity and Born charges", "method": {"name": "HSE06 perturbation theory, with the ions held, on the structure from r²SCAN", "program": "dft", "known_error": "In our tests of HSE06 on 19 crystals without moments, the electronic permittivity was typically 2% from the measured one, and at worst 35% too low."}, "notes": ["The indices and the reflectance, at normal incidence, hold well below the gap and above the vibrations, and the polarisability is by Clausius and Mossotti's relation. A single permittivity is a mean over directions, and the single index and the reflectance follow from the mean electronic permittivity. The principal indices are listed lowest first, and the birefringence is their spread.", "Tensors have x along a and y in the plane of a and b, and a Born tensor is that of the atom at its site's listed position, with a row for each direction of the field. An element's sites are numbered in the structure's order.", "The structure's stability wasn't tested in HSE06.", "The values leave out spin–orbit coupling.", "The remaining notes are on the crystal's structure and ground state.", "The gap in r²SCAN is typically 20 to 30% too narrow, by our tests."], "caution": "Some of these results are doubtful; see the notes after them.", "values": {"electronic_permittivity": 6.36, "refractive_index": 2.52, "principal_refractive_indices": [2.477, 2.545, 2.545], "birefringence": 0.068, "reflectance_below_the_gap": 0.187, "electronic_polarisability_Å3_per_formula_unit": 20.7, "electronic_permittivity_tensor": [[6.48, 0, 0], [0, 6.48, 0], [0, 0, 6.14]], "born_charges_e": [{"site": "Ba1", "mean": 2.81, "tensor": [[2.72, 0, 0], [0, 2.72, 0], [0, 0, 2.98]]}, {"site": "Ba2", "mean": 2.86, "tensor": [[2.79, 0, 0], [0, 2.79, 0], [0, 0, 3.02]]}, {"site": "Hf", "mean": 3.94, "tensor": [[4.25, 0, 0], [0, 4.25, 0], [0, 0, 3.3]]}, {"site": "Ti", "mean": 4.05, "tensor": [[4.65, 0, 0], [0, 4.65, 0], [0, 0, 2.86]]}, {"site": "N1", "mean": -3.32, "tensor": [[-2.72, 0, 0], [0, -2.72, 0], [0, 0, -4.51]]}, {"site": "N2", "mean": -3.05, "tensor": [[-2.38, 0, 0], [0, -2.38, 0], [0, 0, -4.41]]}, {"site": "N3", "mean": -3.64, "tensor": [[-4.47, 0, 0], [0, -4.84, 0], [0, 0, -1.62]]}]}, "structure": {"cell": {"a": 4.055, "c": 8.242}, "sites": [["Ba", "1a", 0, 0, 0], ["Ba", "1b", 0.5, 0.5, 0.3194], ["Hf", "1a", 0, 0, 0.5911], ["Ti", "1b", 0.5, 0.5, 0.7571], ["N", "1a", 0, 0, 0.3499], ["N", "1b", 0.5, 0.5, 0.976], ["N", "2c", 0.5, 0, 0.6834]], "relaxed_in": "r²SCAN", "starting_structure": "a calculated one from the Open Quantum Materials Database"}, "ground_state": {"method": "r²SCAN", "program": "dft", "energy_above_hull_meV_per_atom": 6, "magnetic_order": "none"}, "notes_on_the_results": {"notes": ["Those differ slightly, which adds to the error of any difference between the runs, and can by itself fail a check.", "The field's k-mesh was a little too coarse. So HSE06's response is corrected by two thirds of the change that r²SCAN shows from that mesh to a converged one, since HSE06's electronic permittivity changed by about that share in our tests. Uncorrected, the mean electronic permittivity is 6.25.", "Where the gap without exact exchange is narrow or closed, as it is here, HSE06's electronic permittivity can be far off."]}, "run_times": {"this_property": ["HSE06 single point (8 atoms, 64 k-points): 12 s on 16 vCPUs (AMD EPYC).", "HSE06 DFPT permittivity and Born charges with their ground state (8 atoms, 64 k-points): 4.4 min on 16 vCPUs (AMD EPYC).", "r²SCAN DFPT permittivity and Born charges with their ground state (8 atoms, 64 k-points): 86 s on 4 vCPUs (AMD EPYC).", "r²SCAN DFPT permittivity and Born charges with their ground state (8 atoms, 192 k-points, further k-points of its own for the field's response): 18 s on 16 vCPUs (AMD EPYC).", "Together these used 84 vCPU-minutes."]}}